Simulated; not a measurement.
{"formula": "ZrZn2", "space_group": "Fd-3m", "property": "orbital make-up of the electronic states", "method": {"name": "r²SCAN, with Löwdin's projections of the states", "program": "our DFT code", "known_error": "In our tests on 61 crystals, our DFT code and VASP agreed within 0.05 eV on a centre and 1 point on a share nine times in ten, but another choice of orbitals often changes a share by 10 to 60% of itself, and typically moves a centre by 0.1 eV, or by 0.3 for an early metal's d and 0.7 for a metal's p."}, "notes": ["Our DFT code projects the states on free atoms' orbitals, made orthogonal by Löwdin's method, and our own script averages over energy, so counts and shares are approximate.", "A shell's centre is the mean energy of the middle 80% of its filled states, over all its element's atoms, and its marks are the means around their 10% and 90% points. Its count includes its share of the bonds, so a formally empty shell has one too.", "In our tests against measurement (in arXiv:1505.05245 and arXiv:2007.11150), r²SCAN put the d states of Zn and Cd 1.6 to 3.2 eV too high.", "Energies are from the Fermi level, and states are counted down to −17 eV. A shell may have gaps between its marks, so its centre is a mean and needn't be a level. Weight in a distant band can pull a mark far out, and the centre too.", "Densities of states are of both spins, and are converged to about 5%, except beside narrow peaks and in dips. Those at the Fermi level are averaged over about 0.1 eV, so beside a steep edge they take in its tail.", "The rest of the states lies in shells that aren't named, such as most elements' outer s, or in no orbital, as between the atoms. Most metals' empty p shells aren't projected on, so their neighbours' counts and shares take in part of that weight.", "The remaining notes are on the crystal's structure and ground state.", "r²SCAN can give a metal moments that are too large, or that the real one lacks, and can choose the wrong order."], "structure": {"origin_choice": 2, "cell": {"a": 7.354}, "sites": [["Zr", "8a", 0.125, 0.125, 0.125], ["Zn", "16d", 0.5, 0.5, 0.5]], "relaxed_in": "r²SCAN", "starting_structure": "a measured one from the Crystallography Open Database"}, "values": {"filled_shells": {"Zr 4d": {"electrons_per_atom": 3.6, "centre_eV": -1.63, "lower_mark_eV": -5.2, "upper_mark_eV": -0.5}, "Zn 3d": {"electrons_per_atom": 9.9, "centre_eV": -7.41, "lower_mark_eV": -8.0, "upper_mark_eV": -6.9}}, "states_at_the_fermi_level_per_eV_per_atom": 0.44, "mean_states_per_eV_per_atom_in_ranges_from_the_fermi_level": {"−1.5 to 0 eV": 0.67, "−0.3 to 0 eV": 0.35, "0 to 0.3 eV": 0.51, "0 to 1.5 eV": 0.48}, "shares_at_the_fermi_level_percent": {"Zr 4d": 63, "Zn 3d": 2, "the rest": 34}, "states_at_the_fermi_level_per_eV_per_atom_of_its_element": {"Zr 4d": 0.84, "Zn 3d": 0.013}}, "ground_state": {"method": "r²SCAN", "program": "our DFT code", "energy_above_hull_meV_per_atom": 0, "magnetic_order": "ferromagnetic"}, "notes_on_the_results": {"notes": ["Within 1.5 eV of the Fermi level the density of states, per eV and atom and averaged over about 0.1 eV, is highest (1.13) at −0.80 eV. It stays above half of that from −1.38 to −0.58 eV. Within 1.5 eV of the Fermi level it is lowest (0.19) at +0.95 eV.", "The remaining notes are on the crystal's structure and ground state.", "Only estimates put some other structures of this formula higher, so one may still be lower. They rest partly on stored DFT results in our DFT code's r²SCAN and VASP's r²SCAN, shifted by a fit to the scale of our DFT code's r²SCAN, and partly on a structure that a learned potential relaxed, and DFT didn't."]}, "run_times": {"this_property": ["Our DFT code, r²SCAN single point with density of states (6 atoms, 9×9×9 k-mesh, 16×16×16 k-mesh for the density of states, spin-polarised): 13 s on 16 vCPUs (AMD EPYC)."]}}